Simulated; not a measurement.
{"material": "amorphous SiO₂/largely crystalline HfO₂ with an oxide layer of 75% Mg and 25% Ge", "family": "dipole layers between amorphous silica and largely crystalline hafnia", "design": {"dopant": "Ge", "codopant": "Mg", "share": 75}, "added_cations_1e14_per_cm2": {"Ge": 1.81, "Mg": 5.44}, "method": "Learned potentials made this structure. NEP89 quenched the two films, and PET-MAD relaxed them, and then, with every mass set to 25 u, melted the middle of the stack at 5000 K, held it at 3200 K for 4.5 ps, cooled it to 1400 K in 9 ps and then to 100 K, and relaxed it. r²SCAN at 500 eV (PAW, Γ point, dipole correction) then relaxed it for up to 12 steps, towards 0.12 eV/Å. Atoms tagged 0 stayed where the potentials put them, and those tagged 2 moved as one body. The undoped stacks' and crystalline oxides' values were calculated beforehand in the DFT code, with the same PAW files. A threshold shift is the vacuum step of a blank, which is the same stack with a layer of HfO₂, less this stack's.", "check_against_measurements": "This method missed its check: for six elements, differences between mean shifts were 0.32 V off, where 0.25 was allowed and predicting no change gives 0.44. That supports a large change's direction, and not its size. The other quantities are unchecked. No measured shift was compared for Ge.", "limits": "There is no silicon channel, gate metal or fixed charge, and the layer was put at the interface by hand. The potentials have no explicit long-range electrostatics. PET-MAD's energies favour large dipoles more than r²SCAN's do, so it probably exaggerates differences between layers. The slab's free faces can set its gap. The melt's height is fixed by an assumed volume for each oxide, which the added thickness mostly repeats.", "note": "This is one small glass. Its step scatters from glass to glass by 0.6 to 1.2 V, depending on the layer, so only the mean of many is a prediction. A state's shares are as the DFT code divides it among the atoms, and another division would give other shares.", "zero_of_the_shifts": "The blank only adds HfO₂ to HfO₂, which should shift nothing, yet its vacuum step lies 0.26 ± 0.05 V from that of the stack with no layer, for an unknown cause. So the zero of these shifts is unsure by about that much, and those from the blank were mostly more negative than the measured ones.", "threshold_shift_of_all_cells_V": {"mean": -0.305, "standard_error": 0.086, "cells": 127, "mean_from_the_stack_with_no_layer": -0.042}, "r2SCAN": {"vacuum_step_hafnia_less_silica_eV": -1.427, "slab_gap_eV": 4.162, "highest_filled_state_shares": {"O": 0.94, "Si": 0.0, "Hf": 0.03, "Mg": 0.03, "Ge": 0.0}, "lowest_empty_state_shares": {"O": 0.56, "Si": 0.04, "Hf": 0.19, "Mg": 0.17, "Ge": 0.05}, "threshold_shift_V": -0.958, "largest_force_left_eV_per_angstrom": 0.058, "dopants": {"Ge": {"effective_coordination_number": 4.42, "oxygen_bond_angstrom": 1.791, "share_of_its_oxygens_on_Si": 0.22, "share_of_its_oxygens_on_Hf": 0.78}, "Mg": {"effective_coordination_number": 3.67, "oxygen_bond_angstrom": 1.992, "share_of_its_oxygens_on_Si": 0.56, "share_of_its_oxygens_on_Hf": 0.56}}, "Si_O_Si_bridges": 42, "oxygens_on_one_Si": 12, "O_O_bonds": 0}, "structure_from_the_learned_potentials": {"cell_angstrom": [10.5, 10.5, 29.0], "elements": "O Si Si Si O O O Si O O O Si Si O Si O Si Si Si O Si O O Si O O O Si Si O O O O O Si O O Si O O Si O O O O Si O O Si O O O O Si O Si O O O Si Si O O Si O O O O O O O O Hf O O Hf O O O O Hf O O Hf Hf O Hf O O O Hf O Hf O O O O O Hf O Hf O O O Hf O O Hf O O Hf Hf O O Hf O O O O Hf Hf O O O O Hf O Hf O O Hf O O O Hf O O O Hf O Hf O O Hf Mg Ge O O O Mg O O O Mg O Mg Ge O Mg O Mg O", "tags": "111000111110010001101110010110011100010110000011001010110000011100100001212122111212211222111112212121112212111121222211221111222212112222221121111111111111111111", "positions_angstrom": [[4.302, 3.26, 12.516], [4.307, 2.601, 11.064], [6.443, 7.295, 9.509], [1.159, 3.825, 6.279], [6.919, 7.622, 6.294], [6.469, 1.469, 6.516], [10.226, 4.034, 10.18], [9.138, 3.519, 11.294], [4.538, 4.031, 17.406], [7.04, 10.371, 11.116], [6.757, 4.86, 16.364], [8.874, 3.632, 6.604], [10.361, 4.846, 8.78], [3.505, 5.689, 13.886], [3.841, 4.795, 6.083], [1.033, 4.197, 7.866], [7.846, 0.888, 7.193], [7.146, 1.295, 10.195], [3.259, 10.473, 10.413], [4.77, 3.497, 5.684], [7.99, 6.377, 12.133], [9.886, 0.566, 10.584], [2.385, 3.38, 14.277], [8.081, 8.376, 7.178], [1.217, 0.791, 8.516], [8.94, 7.698, 12.097], [1.856, 8.238, 7.696], [1.846, 1.902, 14.724], [0.553, 10.452, 9.74], [8.982, 2.022, 6.898], [10.392, 9.069, 9.148], [7.36, 6.337, 13.693], [5.502, 8.358, 10.241], [5.992, 8.538, 12.848], [2.26, 1.358, 7.413], [3.602, 4.779, 7.682], [3.718, 9.927, 8.906], [5.64, 3.618, 16.245], [2.317, 4.683, 5.49], [7.983, 2.62, 10.592], [3.795, 4.08, 13.827], [7.567, 8.204, 8.738], [1.594, 2.268, 6.264], [10.159, 4.002, 5.653], [4.715, 6.122, 5.761], [6.066, 3.047, 6.567], [4.317, 10.092, 11.566], [5.627, 1.842, 10.466], [0.318, 7.854, 8.172], [0.245, 6.421, 8.945], [1.784, 9.884, 10.67], [8.157, 9.908, 6.637], [9.276, 10.27, 13.111], [4.162, 3.597, 8.624], [8.67, 4.905, 11.999], [5.727, 9.325, 11.524], [7.372, 3.883, 6.042], [3.384, 2.216, 8.225], [7.768, 0.681, 8.779], [3.17, 9.232, 7.53], [5.41, 7.195, 6.771], [4.066, 3.94, 10.163], [7.054, 6.402, 10.737], [9.776, 1.264, 13.451], [5.585, 6.609, 8.286], [2.811, 0.039, 6.636], [3.106, 1.572, 10.75], [9.612, 7.793, 7.051], [8.996, 4.578, 7.927], [4.389, 8.449, 6.839], [5.712, 3.369, 8.139], [0.906, 1.223, 13.608], [4.364, 10.448, 23.081], [1.503, 6.902, 17.745], [5.836, 10.449, 21.696], [3.272, 10.462, 19.468], [3.071, 8.705, 23.453], [8.356, 6.947, 21.502], [8.982, 1.661, 14.844], [4.504, 7.021, 18.036], [0.652, 1.675, 18.089], [8.36, 3.448, 21.503], [9.774, 8.55, 18.923], [4.364, 3.448, 23.084], [6.948, 5.201, 21.988], [7.061, 0.021, 17.736], [7.797, 6.701, 15.803], [5.831, 6.949, 21.694], [0.265, 1.698, 23.504], [0.264, 8.699, 23.506], [5.715, 8.651, 17.562], [9.664, 5.14, 19.466], [8.596, 3.383, 19.432], [7.211, 1.432, 19.818], [4.356, 5.152, 19.724], [3.111, 10.449, 21.495], [5.512, 8.697, 23.509], [2.18, 8.726, 19.83], [9.616, 3.448, 23.084], [4.393, 9.506, 16.39], [1.698, 5.202, 21.982], [9.837, 0.085, 17.477], [1.858, 5.217, 19.781], [9.736, 1.601, 19.609], [1.701, 1.7, 21.981], [0.58, 6.951, 21.691], [6.068, 7.598, 15.701], [6.951, 1.698, 21.989], [2.01, 1.713, 19.847], [7.386, 8.697, 19.869], [8.554, 6.97, 19.347], [0.498, 5.099, 17.861], [5.836, 3.449, 21.697], [7.176, 5.368, 19.898], [1.7, 8.701, 21.98], [0.585, 10.45, 21.69], [0.263, 5.2, 23.507], [5.509, 5.2, 23.51], [7.085, 7.039, 17.883], [3.283, 3.475, 19.305], [9.614, 6.949, 23.084], [8.362, 10.442, 21.503], [1.796, 3.458, 17.999], [1.529, 9.106, 15.791], [6.802, 3.403, 18.519], [8.614, 10.293, 19.304], [3.109, 3.451, 21.5], [9.619, 10.446, 23.083], [8.322, 5.201, 23.457], [8.325, 1.701, 23.458], [10.485, 8.308, 16.844], [3.069, 5.204, 23.453], [6.112, 2.071, 16.514], [0.443, 4.769, 15.881], [6.95, 8.699, 21.987], [3.104, 6.958, 21.498], [0.584, 3.451, 21.691], [3.072, 1.701, 23.452], [4.361, 6.95, 23.082], [5.513, 1.698, 23.51], [2.935, 6.893, 19.312], [9.386, 6.521, 17.307], [8.322, 8.698, 23.46], [5.825, 5.392, 18.388], [8.908, 9.545, 11.286], [2.833, 10.156, 16.159], [5.037, 3.733, 14.786], [4.532, 1.72, 18.994], [9.634, 2.606, 12.525], [9.869, 3.181, 15.721], [4.826, 9.401, 19.153], [8.63, 8.719, 15.796], [9.665, 3.231, 17.671], [5.386, 7.1, 13.937], [2.259, 0.311, 17.729], [9.506, 8.494, 13.854], [6.194, 1.669, 18.304], [0.916, 1.979, 16.035], [8.36, 0.232, 16.096], [10.485, 7.247, 14.944], [1.455, 5.948, 14.763], [3.119, 0.954, 15.027]]}, "structure_after_r2SCAN": {"cell_angstrom": [10.5, 10.5, 29.0], "elements": "O Si Si Si O O O Si O O O Si Si O Si O Si Si Si O Si O O Si O O O Si Si O O O O O Si O O Si O O Si O O O O Si O O Si O O O O Si O Si O O O Si Si O O Si O O O O O O O O Hf O O Hf O O O O Hf O O Hf Hf O Hf O O O Hf O Hf O O O O O Hf O Hf O O O Hf O O Hf O O Hf Hf O O Hf O O O O Hf Hf O O O O Hf O Hf O O Hf O O O Hf O O O Hf O Hf O O Hf Mg Ge O O O Mg O O O Mg O Mg Ge O Mg O Mg O", "tags": "111000111110010001101110010110011100010110000011001010110000011100100001212122111212211222111112212121112212111121222211221111222212112222221121111111111111111111", "positions_angstrom": [[4.789, 3.159, 12.429], [4.451, 2.533, 11.008], [6.487, 7.251, 9.505], [1.159, 3.825, 6.279], [6.919, 7.622, 6.294], [6.469, 1.469, 6.516], [10.292, 3.943, 10.123], [9.271, 3.39, 11.279], [5.143, 3.809, 17.328], [7.1, 10.298, 11.147], [7.318, 4.639, 16.226], [8.874, 3.632, 6.604], [10.361, 4.846, 8.78], [4.007, 5.5, 13.888], [3.841, 4.795, 6.083], [1.033, 4.197, 7.866], [7.846, 0.888, 7.193], [7.21, 1.216, 10.216], [3.301, 10.443, 10.433], [4.77, 3.497, 5.684], [8.198, 6.287, 12.037], [9.888, 0.552, 10.562], [2.89, 3.153, 14.148], [8.081, 8.376, 7.178], [1.217, 0.791, 8.516], [9.172, 7.59, 11.978], [1.856, 8.238, 7.696], [2.337, 1.664, 14.531], [0.571, 10.447, 9.732], [8.982, 2.022, 6.898], [10.392, 9.069, 9.148], [7.66, 6.259, 13.613], [5.543, 8.271, 10.286], [6.094, 8.476, 12.874], [2.26, 1.358, 7.413], [3.602, 4.779, 7.682], [3.718, 9.927, 8.906], [6.212, 3.389, 16.143], [2.317, 4.683, 5.49], [8.026, 2.519, 10.708], [4.293, 3.891, 13.783], [7.567, 8.204, 8.738], [1.594, 2.268, 6.264], [10.159, 4.002, 5.653], [4.715, 6.122, 5.761], [6.066, 3.047, 6.567], [4.358, 10.004, 11.573], [5.675, 1.724, 10.318], [0.318, 7.854, 8.172], [0.245, 6.421, 8.945], [1.804, 9.888, 10.664], [8.157, 9.908, 6.637], [9.681, 10.111, 13.047], [4.162, 3.597, 8.624], [8.81, 4.791, 11.944], [5.779, 9.251, 11.555], [7.372, 3.883, 6.042], [3.384, 2.216, 8.225], [7.768, 0.681, 8.779], [3.17, 9.232, 7.53], [5.41, 7.195, 6.771], [4.096, 3.892, 10.174], [7.194, 6.354, 10.689], [10.174, 1.131, 13.327], [5.585, 6.609, 8.286], [2.811, 0.039, 6.636], [3.195, 1.539, 10.809], [9.612, 7.793, 7.051], [8.996, 4.578, 7.927], [4.389, 8.449, 6.839], [5.712, 3.369, 8.139], [1.314, 1.128, 13.405], [5.094, 10.208, 22.944], [2.132, 6.653, 17.596], [6.567, 10.209, 21.56], [3.918, 10.238, 19.322], [3.802, 8.465, 23.317], [9.087, 6.707, 21.365], [9.483, 1.491, 14.775], [5.145, 6.817, 17.952], [1.296, 1.446, 17.937], [9.09, 3.208, 21.366], [10.443, 8.302, 18.76], [5.095, 3.208, 22.947], [7.679, 4.961, 21.851], [7.705, -0.194, 17.613], [8.298, 6.514, 15.695], [6.562, 6.709, 21.557], [0.996, 1.458, 23.368], [0.995, 8.459, 23.37], [6.341, 8.467, 17.474], [10.341, 4.916, 19.325], [9.252, 3.16, 19.293], [7.899, 1.213, 19.683], [5.022, 4.916, 19.622], [3.841, 10.209, 21.359], [6.242, 8.457, 23.373], [2.845, 8.495, 19.69], [10.346, 3.208, 22.948], [5.03, 9.393, 16.319], [2.428, 4.963, 21.846], [10.469, -0.167, 17.32], [2.538, 4.961, 19.643], [10.412, 1.363, 19.466], [2.432, 1.46, 21.844], [1.311, 6.712, 21.555], [6.566, 7.391, 15.663], [7.682, 1.458, 21.853], [2.685, 1.487, 19.707], [8.086, 8.468, 19.739], [9.228, 6.735, 19.193], [1.134, 4.86, 17.701], [6.566, 3.209, 21.56], [7.866, 5.13, 19.755], [2.431, 8.461, 21.843], [1.316, 10.21, 21.554], [0.993, 4.96, 23.37], [6.24, 4.96, 23.373], [7.708, 6.83, 17.766], [3.93, 3.248, 19.156], [10.344, 6.709, 22.947], [9.093, 10.202, 21.367], [2.43, 3.221, 17.843], [2.192, 8.826, 15.693], [7.455, 3.179, 18.388], [9.295, 10.062, 19.156], [3.839, 3.211, 21.363], [10.349, 10.206, 22.946], [9.053, 4.961, 23.321], [9.056, 1.461, 23.322], [11.094, 8.059, 16.669], [3.799, 4.965, 23.316], [6.687, 1.851, 16.401], [1.043, 4.55, 15.727], [7.68, 8.459, 21.85], [3.835, 6.718, 21.361], [1.314, 3.211, 21.555], [3.803, 1.462, 23.316], [5.092, 6.71, 22.945], [6.243, 1.458, 23.373], [3.571, 6.658, 19.176], [9.988, 6.276, 17.136], [9.053, 8.458, 23.323], [6.461, 5.174, 18.29], [8.988, 9.47, 11.284], [3.45, 9.952, 15.996], [5.53, 3.495, 14.718], [5.195, 1.488, 18.884], [9.917, 2.505, 12.462], [10.437, 2.979, 15.602], [5.494, 9.2, 19.08], [9.186, 8.477, 15.652], [10.298, 3.007, 17.543], [5.732, 6.951, 13.955], [2.907, 0.124, 17.564], [10.014, 8.287, 13.684], [6.845, 1.448, 18.183], [1.47, 1.728, 15.879], [8.964, -0.012, 15.956], [11.08, 7.072, 14.739], [2.027, 5.767, 14.625], [3.596, 0.671, 14.752]]}, "run_times": ["melt and quench of 2 cells with the learned potential PET-MAD, 64 runs (162 atoms): 1,965 to 5,062 s each on 4 vCPUs (AMD EPYC, Intel Xeon).", "r²SCAN relaxation, 128 runs (162 atoms): 95 to 1,274 s each on 16 vCPUs (AMD EPYC, Intel Xeon).", "HSE06 single point, 3 runs (162 atoms): 422 to 584 s each on 16 vCPUs (AMD EPYC)."]}